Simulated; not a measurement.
{"formula": "YTaO4", "space_group": "P2_1/c", "property": "band gap", "method": {"name": "HSE06, without phonons or spin–orbit coupling, but for the values that name the coupling", "program": "dft"}, "notes": ["HSE06's band edges were sought on its k-mesh, at points where the ground state's bands lie at or near their edges, and where its own levels pointed to a narrower gap. So a place that symmetry doesn't fix is usually taken from those bands, and is only rough.", "The change that spin–orbit coupling makes to the gap is from HSE06 made self-consistent with it.", "Coordinates of k are in the reciprocal axes of the conventional cell."], "caution": "The crystal's structure or ground state is in some doubt; see the notes after the results.", "structure": {"cell": {"a": 7.515, "b": 5.311, "c": 7.542, "beta": 98.26}, "sites": [["Y", "4e", 0.146, 0.2218, 0.3897], ["Ta", "4e", 0.336, 0.7295, 0.1856], ["O", "4e", 0.1112, 0.5127, 0.1705], ["O", "4e", 0.1743, 0.0014, 0.1195], ["O", "4e", 0.3317, 0.6278, 0.9365], ["O", "4e", 0.4336, 0.0976, 0.8097]], "relaxed_in": "r²SCAN", "starting_structure": "a calculated one from the Alexandria database"}, "values": {"band_gap_eV": 5.41, "gap_type": "indirect", "valence_top_at": "near k = (0.33, 0, −0.22)", "conduction_bottom_at": "zone-boundary point k = (0.5, 0.5, 0)", "least_direct_gap_eV": 5.52, "least_direct_gap_at": "near k = (0, 0.2, 0)", "band_gap_with_spin_orbit_eV": 5.37, "least_direct_gap_with_spin_orbit_eV": 5.45}, "measured": ["Measured on YTaO4 (C2/c): band gap 5.0 eV (transmittance).", "Measured on YTaO4 (phase not stated): optical gap 5.0 eV (luminescence excitation spectrum).", "Measured on YTaO4 (phase not stated): optical gap 5.2 eV (luminescence excitation spectrum).", "Measured on YTaO4 (C2/c): optical gap 5.0 eV (single crystal, absorption edge from Tauc plots of polarized transmittance)."], "ground_state": {"method": "r²SCAN", "program": "dft", "energy_above_hull_meV_per_atom": 21, "band_gap_eV": 4.32, "band_gap_with_spin_orbit_eV": 4.27, "magnetic_order": "none"}, "notes_on_the_results": {"notes": ["The remaining notes are on the crystal's structure and ground state.", "The crystal lies 21 meV per atom above another structure of this formula, a measured one (COD 1535553) in space group P2/c."], "on_the_method": {"known_error": "In our tests on 35 oxides of early transition metals to which it gave over 4 eV, HSE06's gap was always wider than the measured one, mostly an edge of absorption, by 1.0 eV on average."}}, "run_times": {"this_property": ["HSE06 single point with band energies, 2 runs (24 atoms): 22 s (18 k-points, bands at 4 k-points) and 30 s (16 k-points, bands at 5 k-points) on 16 vCPUs (AMD EPYC).", "HSE06+SOC single point with band energies (24 atoms, 18 k-points, bands at 4 k-points): 2.0 min on 32 vCPUs (AMD EPYC).", "Together these used 79 vCPU-minutes."]}}